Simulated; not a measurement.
{"formula": "C4H6FKN2O6S", "space_group": "P-1", "property": "band gap", "method": {"name": "HSE06, without phonons or spin–orbit coupling, but for the values that name the coupling", "program": "dft"}, "notes": ["HSE06's band edges were sought on its k-mesh, at points where the ground state's bands lie at or near their edges, and where its own levels pointed to a narrower gap. So a place that symmetry doesn't fix is usually taken from those bands, and is only rough.", "Coordinates of k are in the reciprocal axes of the conventional cell."], "values": {"band_gap_eV": 5.7, "gap_type": "indirect, but nearly direct", "valence_top_at": "near k = (−0.14, 0.44, 0.27)", "conduction_bottom_at": "zone-boundary point k = (0, 0, 0.5)", "least_direct_gap_eV": 5.72, "least_direct_gap_at": "near k = (0.18, 0.34, −0.18)", "band_gap_with_spin_orbit_eV": 5.7}, "structure": {"cell": {"a": 6.538, "b": 8.307, "c": 8.831, "alpha": 70.78, "beta": 74.01, "gamma": 71.89}, "sites": [["K", "2i", 0.1731, 0.152, 0.4166], ["C", "2i", 0.3077, 0.2964, 0.903], ["C", "2i", 0.3754, 0.7169, 0.3336], ["C", "2i", 0.4779, 0.5452, 0.7688], ["C", "2i", 0.4817, 0.8176, 0.1688], ["O", "2i", 0.0485, 0.4835, 0.1934], ["O", "2i", 0.034, 0.7963, 0.116], ["O", "2i", 0.0709, 0.9323, 0.7344], ["O", "2i", 0.1856, 0.3344, 0.6261], ["O", "2i", 0.272, 0.7861, 0.4427], ["O", "2i", 0.4846, 0.6966, 0.7514], ["N", "2i", 0.3552, 0.4552, 0.8985], ["N", "2i", 0.3968, 0.5447, 0.3469], ["H", "2i", 0.0427, 0.0096, 0.8038], ["H", "2i", 0.2082, 0.848, 0.7556], ["H", "2i", 0.2452, 0.231, 1.029], ["H", "2i", 0.2571, 0.5182, 0.9835], ["H", "2i", 0.313, 0.4743, 0.4512], ["H", "2i", 0.365, 0.8585, 0.0871], ["S", "2i", 0.0824, 0.3416, 0.7947], ["F", "2i", 0.4832, 0.0337, 0.8145]], "relaxed_in": "r²SCAN+rVV10", "starting_structure": "a measured one from the Crystallography Open Database"}, "ground_state": {"method": "r²SCAN+rVV10", "program": "dft", "energy_above_hull_meV_per_atom": 135, "band_gap_eV": 4.57, "magnetic_order": "none"}, "notes_on_the_results": {"notes": ["Spin–orbit coupling doesn't change the gap in r²SCAN on this structure, and so is taken not to change HSE06's.", "The remaining notes are on the crystal's structure and ground state.", "Its volume ends 5% smaller than in the measured structure from which it began. The calculation leaves out thermal and zero-point expansion."], "on_the_method": {"known_error": "In our tests on crystals other than halides to which it gave 4 to 6 eV, HSE06 missed 14 measured band gaps by 0.4 eV on average, nearly always too narrow, and 28 edges of absorption by as much, either way."}}, "run_times": {"this_property": ["HSE06 single point with band energies (42 atoms, 12 k-points, bands at 8 k-points): 41 s on 16 vCPUs (AMD EPYC).", "r²SCAN single point, 2 runs (42 atoms): 8 s (24 k-points) and 18 s (100 k-points) on 16 vCPUs (AMD EPYC).", "r²SCAN single point with band energies, 3 runs (42 atoms, 24 k-points): from 9 s (bands at 15 k-points) to 26 s (bands at 131 k-points) on 16 vCPUs (AMD EPYC), summing to 55 s.", "r²SCAN+SOC single point with band energies (42 atoms, 24 k-points, with a search for the band edges over many further k-points): 34 s on 16 vCPUs (AMD EPYC).", "Together these used 42 vCPU-minutes.", "Of these, the runs added for a study of the band edges with spin–orbit coupling (methods run: r²SCAN, r²SCAN+SOC) used 31 vCPU-minutes.", "A calculation may also rest on runs that weren't added for it."]}}